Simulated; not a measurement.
{"formula": "V3Fe2", "space_group": "P4/mmm", "property": "magnetocrystalline anisotropy and orbital moments", "method": {"name": "r²SCAN with spin–orbit coupling, in the projected form, by second variation, summed by tetrahedra", "program": "dft", "known_error": "On 20 ferromagnetic metals in our tests, given their measured structures and orders, it had the measured easy direction for 16 and the anisotropy constant within a factor of two for 10, but another order can reverse its sign. r²SCAN has no unique form for spins that can tilt. On 60 random magnets with small cells, in the DFT code but with smearing, older PAW data and coarser k-meshes, the spin–orbit part in its multicollinear form, which we trust less, differed from the projected form's by a median of 21%, and had the other sign for 6. In the projected form, second variation came within 10% of self-consistent runs for 56 of the 58 of those that had both."}, "notes": ["The anisotropy field is 2K/M, the magnetic hardness is √(K/μ₀M²), and the bound on the energy product is for a coercivity as large as that field.", "The anisotropy is for 0 K, and includes the dipolar energy. We haven't tested the orbital moments against measurements.", "The remaining notes are on the crystal's structure and ground state.", "r²SCAN puts the magnetic metals Cr, Fe and Co too low in energy beside many of their compounds, so one that has been made can seem unstable, most of all where that element is among its competing phases.", "r²SCAN can give a metal moments that are too large, or that the real one lacks, and can choose the wrong order."], "structure": {"cell": {"a": 2.94, "c": 14.742}, "sites": [["V", "1a", 0, 0, 0], ["V", "1d", 0.5, 0.5, 0.5], ["V", "2g", 0, 0, 0.1998], ["V", "2g", 0, 0, 0.3981], ["Fe", "2h", 0.5, 0.5, 0.1009], ["Fe", "2h", 0.5, 0.5, 0.2996]], "relaxed_in": "r²SCAN", "starting_structure": "a calculated one from the Alexandria database"}, "values": {"anisotropy_constant_MJ_per_m3": 0.088, "anisotropy_energy_meV_per_magnetic_atom": 0.007, "easy_axis": "c", "direction_is_clear_of_the_k_point_error": true, "anisotropy_field_T": 0.9, "magnetic_hardness_parameter": 1.36, "bound_on_the_energy_product_kJ_per_m3": 12, "spin_magnetisation_T": 0.25, "orbital_moments_μB": {"spins along c": {"V1": -0.028, "V2": -0.003, "V3": -0.027, "V4": -0.018, "Fe1": 0.044, "Fe2": 0.04}, "spins along a": {"V1": -0.027, "V2": -0.003, "V3": -0.026, "V4": -0.019, "Fe1": 0.043, "Fe2": 0.04}}}, "ground_state": {"method": "r²SCAN", "program": "dft", "energy_above_hull_meV_per_atom": 34, "magnetic_order": "ferrimagnetic"}, "notes_on_the_results": {"notes": ["In the calculated order, spins are opposed in all of the Fe2–V4 pairs at 2.54 Å and in all of the Fe1–V3 pairs at 2.54 Å. An element's sites are numbered as they come in the structure. The real crystal's pattern can be another.", "Spin–orbit coupling is added to the collinear state by second variation. In r²SCAN the spin moments within atomic spheres are V1 −1.41, V2 0.57, V3 −1.40, V4 −0.87, Fe1 2.52, Fe2 2.29 μB. The magnetic atoms are taken to be those of V1, V2, V3, V4, Fe1 and Fe2.", "The easy axis is c. Spins at right angles to it, along a, cost 0.0070 meV per magnetic atom more, so K = 0.088 MJ/m³, to within about 0.019 from the k-points and how they are summed.", "In meV per magnetic atom, the energy along a less that along c is made of +0.0081 from spin–orbit coupling in second variation with smearing, +0.0002 from removing the smearing and −0.0013 from the dipolar fields between the atoms (without a sample's shape). Half the change in each element's spin–orbit energy is V +0.0040, Fe +0.0041. That splits what two elements cause together equally between them, and would add up to the first part if second order were exact.", "Orbital moments are means over a site's atoms, projected on orthogonalised (Löwdin) atomic orbitals, in second variation, and positive where parallel to the atom's spin.", "The dipolar part is summed over the spin density of the run without spin–orbit coupling. It leaves out each atom's field on itself, taking an atom to be all the points that lie nearest to it. With touching spheres as the atoms, it would be −0.0011 meV per magnetic atom, in place of −0.0013.", "In its projected form, r²SCAN sees the spin density only along the direction that is being tested, so a tilt of the spins away from that direction has no exchange field.", "The finest k-mesh has 4,056 points. The directions' energies are summed on it by tetrahedra, which have no smearing but converge more slowly with the k-mesh. The density, the spin and orbital moments and the elements' shares have a Gaussian smearing of 0.1 eV. The PAW data and the cutoff, of 561 eV, are the defaults of the DFT code."]}, "run_times": {"this_property": ["r²SCAN single point (10 atoms, 507 k-points, spin-polarised): 54 s on 4 vCPUs (Intel Xeon).", "NumPy and SciPy, dipolar sum over the spin density: 11 s on 4 vCPUs (Intel Xeon).", "r²SCAN single point with force-theorem magnetic anisotropy, continued from the converged state (10 atoms, 507 k-points, 4,056-point k-mesh for the non-self-consistent bands, spin-polarised): 13 min on 4 vCPUs (Intel Xeon).", "Together these used 56 vCPU-minutes."]}}